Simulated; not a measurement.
{"formula": "Ca3Cu2Sn4", "space_group": "C2/m", "property": "relaxed structure and formation energy", "method": {"name": "r²SCAN", "program": "dft", "known_error": "On alloys and other crystals with few anions or none in our tests, it missed measured formation enthalpies by 0.05 eV per atom and volumes by 1.5% on average. Its competing phases and elements may have used any of our builds. Put on one zero, their energies agreed within 0.13 meV per atom in nine of ten, but about one magnetic run in fifty ended in another state."}, "notes": ["The values with spin–orbit coupling rest on a further run, with no atom moved. All the others leave it out.", "The hull is built from a list of measured and predicted phases of these elements, in the same method. Most of those were relaxed by a learned potential and then loosely by DFT, which in a few left the potential's cell as it was.", "In our tests the cohesive energies of 22 transition metals missed by 0.4 eV per atom on average, and a compound carries its elements' errors in proportion.", "The states at the Fermi level are averaged over about 0.1 eV.", "A label such as Ca1 counts that element's sites, in the structure's order.", "The formation energy is relative to fcc Ca, fcc Cu and grey Sn.", "Our list of phases has no other structure of this formula, so none was compared.", "r²SCAN puts grey tin, the reference for Sn, about 0.1 eV per atom too far below white tin, the metal (against the real difference in Mehl et al., arXiv:2010.07168). So a metal's formation energy can be about 0.1 eV too high for each Sn atom, as our fit to measured intermetallics also finds, with a wide scatter. That changes its energy above the hull only where elemental Sn is a competing phase."], "values": {"formation_energy_eV_per_atom": -0.513, "energy_above_hull_meV_per_atom": 11, "cohesive_energy_eV_per_atom": 3.52, "band_gap_eV": 0.0, "states_at_fermi_level_per_eV_per_atom": 0.35, "unenhanced_sommerfeld_coefficient_mJ_per_K2_per_mol_of_atoms": 0.83, "density_g_per_cm3": 5.45, "volume_Å3_per_atom": 24.44, "magnetic_order": "none", "formation_energy_with_spin_orbit_eV_per_atom": -0.513, "band_gap_with_spin_orbit_eV": 0.0, "states_at_fermi_level_with_spin_orbit_per_eV_per_atom": 0.35, "dimensions_of_bonding": 3, "is_polar": false, "nearest_neighbours_Å": {"Cu–Sn": 2.64, "Ca–Cu": 3.0, "Ca–Sn": 3.25}, "neighbours": {"Ca1": "8 Sn (4 at 3.25, 2 at 3.35 and 2 at 3.64 Å) and 4 Ca at 3.91 Å", "Ca2": "4 Cu (1 at 3.00, 2 at 3.20 and 1 at 3.73 Å), 8 Sn at 3.27 to 3.64 Å and 3 Ca at 3.91 Å", "Cu": "4 Sn (2 at 2.64, 1 at 2.65 and 1 at 2.68 Å), 2 Cu at 2.91 Å and 4 Ca (1 at 3.00, 2 at 3.20 and 1 at 3.73 Å)", "Sn1": "3 Cu (2 at 2.64 and 1 at 2.65 Å), 1 Sn at 3.02 Å and 6 Ca at 3.27 to 3.64 Å", "Sn2": "1 Cu at 2.68 Å, 2 Sn at 2.96 Å and 6 Ca at 3.25 to 3.64 Å"}, "lowest_mixture_of_other_formulas": [{"formula": "Ca6Cu2Sn7", "space_group": "C2/m", "share_of_atoms": 0.667, "formation_energy_eV_per_atom": -0.617, "structure_is_from": "the Materials Project"}, {"formula": "CaCu2Sn2", "space_group": "C2/m", "share_of_atoms": 0.333, "formation_energy_eV_per_atom": -0.338, "structure_is_from": "the Materials Project"}], "energy_above_that_mixture_meV_per_atom": 11}, "structure": {"cell": {"a": 11.62, "b": 4.478, "c": 8.638, "beta": 101.87}, "sites": [["Ca", "2a", 0, 0, 0], ["Ca", "4i", 0.381, 0, 0.3036], ["Cu", "4i", 0.2908, 0, 0.6049], ["Sn", "4i", 0.089, 0, 0.3946], ["Sn", "4i", 0.294, 0, 0.916]], "relaxed_in": "r²SCAN", "before_relaxation": {"source": "a calculated one from the Alexandria database", "space_group": "C2/m", "cell": {"a": 11.649, "b": 4.468, "c": 8.651, "beta": 98.2}, "sites": [["Ca", "2a", 0, 0, 0], ["Ca", "4i", 0.3852, 0, 0.2968], ["Cu", "4i", 0.2805, 0, 0.5907], ["Sn", "4i", 0.0882, 0, 0.3832], ["Sn", "4i", 0.2949, 0, 0.9065]]}}, "notes_on_the_results": {"notes": ["DFT reaches this structure both by itself and after a learned potential has taken the relaxation's first steps. No distortion of lower symmetry was looked for, except any that an order of spins or orbitals brings, so the crystal may be unstable against one.", "The relaxed crystal is itself among the listed phases, one from Alexandria.", "No moments survive from a start with parallel spins."]}, "run_times": {"relaxation_and_ground_state": ["The learned potential PET-MAD, first guess at the structure, which DFT may not use (9 atoms): 14 s on 4 vCPUs (AMD EPYC).", "r²SCAN single point, 3 runs (9 atoms): from 15 s (162 k-points, light settings) to 16 s (50 k-points, spin-polarised) on 4 vCPUs (AMD EPYC), summing to 47 s.", "r²SCAN single point, 2 runs (9 atoms): 7 s (162 k-points, spin-polarised, light settings) and 11 s (450 k-points) on 16 vCPUs (AMD EPYC).", "r²SCAN relaxation, 2 runs (9 atoms): 8 s (72 k-points, 6 steps) and 11 s (200 k-points, 5 steps) on 16 vCPUs (AMD EPYC).", "r²SCAN single point with band energies (9 atoms, 200 k-points, bands at 324 k-points): 19 s on 16 vCPUs (AMD EPYC).", "r²SCAN single point with density of states (9 atoms, 108 k-points, 864-point k-mesh for the density of states): 16 s on 16 vCPUs (AMD EPYC).", "r²SCAN+SOC single point with density of states (9 atoms, 108 k-points, 864-point k-mesh for the density of states): 61 s on 16 vCPUs (AMD EPYC).", "Together these used 40 vCPU-minutes."]}}